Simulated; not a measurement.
{"formula": "MgUI6", "space_group": "P-31m", "property": "magnetic ground state among collinear orders", "method": {"name": "r²SCAN+rVV10", "program": "dft", "known_error": "On compounds of Ce, Yb and the actinides in our tests, it told rightly whether a magnet has a net moment or is an antiferromagnet in 29 of 41, and gave moments to 30 of 43 that have no magnetic order. Its competing phases and elements may have used any of our builds. Put on one zero, their energies agreed within 0.13 meV per atom in nine of ten, but about one magnetic run in fifty ended in another state."}, "notes": ["The moments are spins alone, and a site's is that within a sphere whose radius is about 0.4 of its atom's shortest bond.", "The values with spin–orbit coupling rest on a further run, with no atom moved and the spins started along c. All the others leave it out. A small change in an actinide's spin doesn't show that the coupling matters little.", "A partly filled 5f shell has several states in r²SCAN, and a calculation can end in one that is up to 0.1 eV per atom above the lowest, with another gap and another ranking of the magnetic orders. An order of the 5f electrons can distort a crystal far more here than it really does: in our tests it strained a cubic one by 3.5%.", "The moments on uranium are the spins alone, without the orbital moment, which opposes the spin and is usually as large or larger. The real moments on uranium, and their order, may be quite different, or they may vanish.", "r²SCAN puts the filled 5f levels of uranium too high and the empty ones too low, so the real gap may be much wider than r²SCAN's, as it was by 1.5 to 2 eV in our tests of three dioxides.", "With spin–orbit coupling a gap in r²SCAN+rVV10 is usually too narrow, so it needn't be nearer the real one than the gap without."], "caution": "Some of these results are doubtful; see the notes after them.", "values": {"magnetic_order": "antiferromagnetic", "kind_of_order_is_decided_in_this_method": false, "net_moment_μB_per_formula_unit": 0.0, "site_moments_μB": {"U": [2.08, -2.08]}, "with_spin_orbit": {"sizes_of_spin_moments_μB": {"U": 1.96}}, "without_it_on_the_same_k_points": {"sizes_of_spin_moments_μB": {"U": 2.08}}, "list_of_orders": [{"order": "the ground state's order (spins opposed in all of the U–U pairs at 7.21 Å and 2/3 at 7.28 Å)", "energy_meV_per_magnetic_atom": -0.2}, {"order": "spins opposed in none of the U–U pairs at 7.21 Å and 2/3 at 7.28 Å", "energy_meV_per_magnetic_atom": 0.0}, {"order": "parallel spins", "energy_meV_per_magnetic_atom": 0}, {"order": "spins opposed in all of the U–U pairs at 7.21 Å and none at 7.28 Å", "energy_meV_per_magnetic_atom": 0.9}]}, "structure": {"cell": {"a": 7.279, "c": 7.206}, "sites": [["Mg", "1a", 0, 0, 0], ["U", "1b", 0, 0, 0.5], ["I", "6k", 0.3247, 0, 0.2408]], "relaxed_in": "r²SCAN+rVV10", "starting_structure": "a calculated one from the Alexandria database"}, "ground_state": {"method": "r²SCAN+rVV10", "program": "dft", "energy_above_hull_meV_per_atom": 18}, "notes_on_the_results": {"notes": ["By their coarse meshes of k-points, the list's energies can be several meV off.", "The crystal's relaxation began in space group C2/m with 8 atoms in the primitive cell, and ended within 0.03 Å of the higher symmetry of space group P-31m.", "The crystal lies 18 meV per atom above another structure of this formula, one built by analogy with a form of BaUI₆, in space group C2/c.", "The magnetic order is undecided, since the lowest states are too close to rank with confidence. One of them has a net moment of 2.0 μB per formula unit, and the values are for another. Spins are opposed in all of the U–U pairs at 7.21 Å and in 2/3 at 7.28 Å. The spins form alternating (101) layers, 4.7 Å apart. With its spins parallel, the net moment is 2.00 μB per formula unit, which counts the spin outside the spheres too. The spins lie 7.2 Å or more apart and hardly couple, so they would be paramagnetic at all but the lowest temperatures.", "This is the lowest state found from nine collinear starts. The list's distances and energies, per U, are from rougher runs with fewer k-points, on the structure relaxed from parallel spins. With the two compared states relaxed and with the full k-points, this state lies 0.8 meV per U below parallel spins. The gap depends on the order: in r²SCAN+rVV10 and on the same k-points, another state, with a net moment of 2.0 μB per formula unit, has a gap that is 0.13 eV narrower. In the rougher runs, an opposed order at +0.9 meV per U has a gap in r²SCAN+rVV10 that is 0.28 eV wider than parallel spins'. The list leaves out the state without moments, which lies at +1167."]}}